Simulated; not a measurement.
{"formula": "CaCoAs2O7", "space_group": "P2_1/c", "property": "infrared spectrum", "method": {"name": "r²SCAN+U (U = 2.3 eV on Co), from the harmonic vibrations at Γ and the Born charges, with those charges from Berry phases, and with the electronic permittivity in HSE06", "program": "dft", "known_error": "In our tests of r²SCAN on 200 measured infrared and Raman lines of 41 crystals, half of the frequencies were within 1.6% and nine in ten within 7%, soft ones worst, but no intensity was compared with a measurement; none of those tests was on a magnet."}, "notes": ["In our tests HSE06's electronic permittivity was 5% below the measured one in MnO, and 7 to 25% below PBEsol+U's in four oxides.", "By symmetry, the optical modes are 33Ag + 33Bg, seen in Raman spectra alone; and 32Au + 31Bu, seen in infrared spectra alone.", "Only a few kinds of bond are examined in naming a mode's motion, so it may also stretch others.", "The lines are at their harmonic, transverse frequencies. Stability away from Γ wasn't calculated. Intensities are areas, averaged over directions and for a mole of the formula as it's written. A relative one has the largest as 100, and is null where symmetry forbids the line. Brackets give the direction of the field that is absorbed. Only the main shares of the kinetic energy are given.", "The remaining notes are on the crystal's structure and ground state.", "In our tests on oxides, the gap in r²SCAN with a U missed measured ones by 0.5 eV on average, and was about as often too wide as too narrow.", "r²SCAN+U can choose the wrong magnetic order, or give one to a crystal that really has none."], "caution": "Some of these results are doubtful; see the notes after them.", "structure": {"cell": {"a": 7.372, "b": 8.98, "c": 9.332, "beta": 111.06}, "sites": [["Ca", "4e", 0.2424, 0.0637, 0.0541], ["Co", "4e", 0.3024, 0.0504, 0.6908], ["As", "4e", 0.0847, 0.7361, 0.7735], ["As", "4e", 0.4902, 0.7013, 0.0512], ["O", "4e", 0.0767, 0.6368, 0.6201], ["O", "4e", 0.1244, 0.2311, 0.6954], ["O", "4e", 0.1649, 0.5874, 0.2882], ["O", "4e", 0.2562, 0.6439, 0.9343], ["O", "4e", 0.3515, 0.1884, 0.5388], ["O", "4e", 0.4772, 0.0856, 0.3021], ["O", "4e", 0.4965, 0.6184, 0.5981]], "relaxed_in": "r²SCAN+U (U = 2.3 eV on Co)", "starting_structure": "a calculated one from the Materials Project"}, "values": {"infrared_active_lines": 63, "strongest_line_cm-1": 756, "its_intensity_km_per_mol": 879, "total_intensity_km_per_mol": 6283, "highest_polar_longitudinal_frequency_cm-1": 949, "lines": [{"frequency_cm-1": 53, "symmetry": "Ag", "relative_intensity": null, "raman_active": true, "kinetic_energy": "As 42%, O 32%, Ca 18%", "motion": "shifts As₂O₇ groups"}, {"frequency_cm-1": 77, "symmetry": "Bg", "relative_intensity": null, "raman_active": true, "kinetic_energy": "As 37%, O 36%"}, {"frequency_cm-1": 82, "symmetry": "Au (∥ b)", "relative_intensity": 0, "raman_active": false, "kinetic_energy": "As 56%, O 29%", "motion": "shifts As₂O₇ groups"}, {"frequency_cm-1": 95, "symmetry": "Bu (⊥ b)", "relative_intensity": 1, "raman_active": false, "kinetic_energy": "O 67%, As 23%"}, {"frequency_cm-1": 96, "symmetry": "Ag", "relative_intensity": null, "raman_active": true, "kinetic_energy": "O 67%, As 24%", "motion": "bends As₂O₇ groups"}, {"frequency_cm-1": 96, "symmetry": "Bg", "relative_intensity": null, "raman_active": true, "kinetic_energy": "As 50%, O 32%", "motion": "shifts As₂O₇ groups"}, {"frequency_cm-1": 102, "symmetry": "Au (∥ b)", "relative_intensity": 0, "raman_active": false, "kinetic_energy": "O 55%, As 35%"}, {"frequency_cm-1": 110, "symmetry": "Ag", "relative_intensity": null, "raman_active": true, "kinetic_energy": "O 38%, Co 28%, As 28%"}, {"frequency_cm-1": 112, "symmetry": "Ag", "relative_intensity": null, "raman_active": true, "kinetic_energy": "O 47%, As 36%"}, {"frequency_cm-1": 115, "symmetry": "Bg", "relative_intensity": null, "raman_active": true, "kinetic_energy": "As 30%, O 27%, Ca 23%"}, {"frequency_cm-1": 118, "symmetry": "Ag", "relative_intensity": null, "raman_active": true, "kinetic_energy": "Co 33%, O 31%, As 26%"}, {"frequency_cm-1": 118, "symmetry": "Bu (⊥ b)", "relative_intensity": 0, "raman_active": false, "kinetic_energy": "O 34%, As 33%, Ca 20%"}, {"frequency_cm-1": 122, "symmetry": "Au (∥ b)", "relative_intensity": 2, "raman_active": false, "kinetic_energy": "O 52%, As 35%", "motion": "turns As₂O₇ groups"}, {"frequency_cm-1": 124, "symmetry": "Au (∥ b)", "relative_intensity": 0, "raman_active": false, "kinetic_energy": "Co 53%, Ca 32%"}, {"frequency_cm-1": 125, "symmetry": "Bg", "relative_intensity": null, "raman_active": true, "kinetic_energy": "O 35%, Ca 26%, As 20%"}, {"frequency_cm-1": 130, "symmetry": "Bu (⊥ b)", "relative_intensity": 1, "raman_active": false, "kinetic_energy": "O 49%, Ca 22%, Co 20%"}, {"frequency_cm-1": 133, "symmetry": "Ag", "relative_intensity": null, "raman_active": true, "kinetic_energy": "Ca 50%, As 25%, O 15%"}, {"frequency_cm-1": 135, "symmetry": "Au (∥ b)", "relative_intensity": 2, "raman_active": false, "kinetic_energy": "Co 37%, Ca 34%, O 16%"}, {"frequency_cm-1": 137, "symmetry": "Bg", "relative_intensity": null, "raman_active": true, "kinetic_energy": "O 28%, Co 27%, As 24%"}, {"frequency_cm-1": 142, "symmetry": "Bu (⊥ b)", "relative_intensity": 5, "raman_active": false, "kinetic_energy": "Co 31%, As 24%, O 23%"}, {"frequency_cm-1": 145, "symmetry": "Bg", "relative_intensity": null, "raman_active": true, "kinetic_energy": "O 48%, Co 23%, As 20%"}, {"frequency_cm-1": 147, "symmetry": "Bu (⊥ b)", "relative_intensity": 9, "raman_active": false, "kinetic_energy": "O 40%, Ca 31%, Co 15%"}, {"frequency_cm-1": 147, "symmetry": "Bg", "relative_intensity": null, "raman_active": true, "kinetic_energy": "Co 33%, O 30%, As 29%"}, {"frequency_cm-1": 149, "symmetry": "Ag", "relative_intensity": null, "raman_active": true, "kinetic_energy": "O 37%, Co 28%, As 24%"}, {"frequency_cm-1": 149, "symmetry": "Au (∥ b)", "relative_intensity": 0, "raman_active": false, "kinetic_energy": "O 38%, As 35%, Ca 19%"}, {"frequency_cm-1": 157, "symmetry": "Ag", "relative_intensity": null, "raman_active": true, "kinetic_energy": "O 35%, Co 27%, As 21%"}, {"frequency_cm-1": 158, "symmetry": "Bg", "relative_intensity": null, "raman_active": true, "kinetic_energy": "O 65%, As 20%"}, {"frequency_cm-1": 167, "symmetry": "Au (∥ b)", "relative_intensity": 1, "raman_active": false, "kinetic_energy": "O 61%, As 19%"}, {"frequency_cm-1": 169, "symmetry": "Bu (⊥ b)", "relative_intensity": 6, "raman_active": false, "kinetic_energy": "O 68%", "motion": "bends As₂O₇ groups"}, {"frequency_cm-1": 171, "symmetry": "Ag", "relative_intensity": null, "raman_active": true, "kinetic_energy": "O 50%, As 26%, Co 19%"}, {"frequency_cm-1": 176, "symmetry": "Bu (⊥ b)", "relative_intensity": 0, "raman_active": false, "kinetic_energy": "O 31%, Co 24%, Ca 24%"}, {"frequency_cm-1": 177, "symmetry": "Au (∥ b)", "relative_intensity": 4, "raman_active": false, "kinetic_energy": "O 53%, Ca 23%"}, {"frequency_cm-1": 183, "symmetry": "Bu (⊥ b)", "relative_intensity": 9, "raman_active": false, "kinetic_energy": "O 54%, As 28%"}, {"frequency_cm-1": 183, "symmetry": "Ag", "relative_intensity": null, "raman_active": true, "kinetic_energy": "O 67%, Ca 15%"}, {"frequency_cm-1": 183, "symmetry": "Bg", "relative_intensity": null, "raman_active": true, "kinetic_energy": "O 54%, As 33%"}, {"frequency_cm-1": 194, "symmetry": "Bg", "relative_intensity": null, "raman_active": true, "kinetic_energy": "O 49%, Ca 23%, Co 22%"}, {"frequency_cm-1": 194, "symmetry": "Au (∥ b)", "relative_intensity": 3, "raman_active": false, "kinetic_energy": "O 56%, Co 25%"}, {"frequency_cm-1": 197, "symmetry": "Au (∥ b)", "relative_intensity": 3, "raman_active": false, "kinetic_energy": "O 58%, As 18%"}, {"frequency_cm-1": 202, "symmetry": "Bg", "relative_intensity": null, "raman_active": true, "kinetic_energy": "O 63%, Co 15%"}, {"frequency_cm-1": 208, "symmetry": "Ag", "relative_intensity": null, "raman_active": true, "kinetic_energy": "O 58%, As 20%, Ca 19%"}, {"frequency_cm-1": 211, "symmetry": "Bu (⊥ b)", "relative_intensity": 6, "raman_active": false, "kinetic_energy": "Ca 31%, As 27%, O 23%"}, {"frequency_cm-1": 215, "symmetry": "Au (∥ b)", "relative_intensity": 6, "raman_active": false, "kinetic_energy": "O 59%, Ca 32%"}, {"frequency_cm-1": 216, "symmetry": "Ag", "relative_intensity": null, "raman_active": true, "kinetic_energy": "O 33%, Ca 30%, Co 19%"}, {"frequency_cm-1": 221, "symmetry": "Bg", "relative_intensity": null, "raman_active": true, "kinetic_energy": "Ca 52%, O 35%"}, {"frequency_cm-1": 221, "symmetry": "Bu (⊥ b)", "relative_intensity": 21, "raman_active": false, "kinetic_energy": "O 50%, Ca 17%, Co 17%"}, {"frequency_cm-1": 225, "symmetry": "Bg", "relative_intensity": null, "raman_active": true, "kinetic_energy": "O 54%, Ca 18%, As 17%"}, {"frequency_cm-1": 232, "symmetry": "Au (∥ b)", "relative_intensity": 3, "raman_active": false, "kinetic_energy": "Ca 50%, O 30%"}, {"frequency_cm-1": 241, "symmetry": "Au (∥ b)", "relative_intensity": 0, "raman_active": false, "kinetic_energy": "O 66%, Co 18%"}, {"frequency_cm-1": 243, "symmetry": "Ag", "relative_intensity": null, "raman_active": true, "kinetic_energy": "O 58%, Ca 16%, Co 15%"}, {"frequency_cm-1": 244, "symmetry": "Bu (⊥ b)", "relative_intensity": 5, "raman_active": false, "kinetic_energy": "O 59%, Co 19%, As 18%", "motion": "bends As₂O₇ groups"}, {"frequency_cm-1": 253, "symmetry": "Bg", "relative_intensity": null, "raman_active": true, "kinetic_energy": "O 42%, Co 31%, Ca 23%"}, {"frequency_cm-1": 265, "symmetry": "Bu (⊥ b)", "relative_intensity": 2, "raman_active": false, "kinetic_energy": "O 41%, Ca 26%, Co 26%"}, {"frequency_cm-1": 266, "symmetry": "Ag", "relative_intensity": null, "raman_active": true, "kinetic_energy": "O 61%, Ca 19%", "motion": "bends As₂O₇ groups"}, {"frequency_cm-1": 270, "symmetry": "Au (∥ b)", "relative_intensity": 7, "raman_active": false, "kinetic_energy": "O 54%, Co 23%, As 17%", "motion": "bends As₂O₇ groups"}, {"frequency_cm-1": 273, "symmetry": "Bu (⊥ b)", "relative_intensity": 13, "raman_active": false, "kinetic_energy": "O 44%, As 30%, Ca 21%", "motion": "bends As₂O₇ groups"}, {"frequency_cm-1": 277, "symmetry": "Ag", "relative_intensity": null, "raman_active": true, "kinetic_energy": "O 36%, Ca 28%, As 20%"}, {"frequency_cm-1": 277, "symmetry": "Bg", "relative_intensity": null, "raman_active": true, "kinetic_energy": "O 63%, Ca 25%", "motion": "bends As₂O₇ groups"}, {"frequency_cm-1": 282, "symmetry": "Ag", "relative_intensity": null, "raman_active": true, "kinetic_energy": "O 57%, Ca 17%, As 16%"}, {"frequency_cm-1": 284, "symmetry": "Au (∥ b)", "relative_intensity": 0, "raman_active": false, "kinetic_energy": "O 56%, Co 19%, As 18%"}, {"frequency_cm-1": 286, "symmetry": "Bg", "relative_intensity": null, "raman_active": true, "kinetic_energy": "O 63%, As 26%", "motion": "bends As₂O₇ groups"}, {"frequency_cm-1": 291, "symmetry": "Bu (⊥ b)", "relative_intensity": 11, "raman_active": false, "kinetic_energy": "O 59%, Co 16%", "motion": "bends As₂O₇ groups"}, {"frequency_cm-1": 294, "symmetry": "Ag", "relative_intensity": null, "raman_active": true, "kinetic_energy": "O 58%, As 23%, Co 15%", "motion": "bends As₂O₇ groups"}, {"frequency_cm-1": 298, "symmetry": "Au (∥ b)", "relative_intensity": 0, "raman_active": false, "kinetic_energy": "O 63%, As 27%", "motion": "bends As₂O₇ groups"}, {"frequency_cm-1": 302, "symmetry": "Bu (⊥ b)", "relative_intensity": 5, "raman_active": false, "kinetic_energy": "O 74%, As 15%", "motion": "bends As₂O₇ groups"}, {"frequency_cm-1": 302, "symmetry": "Bg", "relative_intensity": null, "raman_active": true, "kinetic_energy": "O 75%, As 17%", "motion": "bends As₂O₇ groups"}, {"frequency_cm-1": 313, "symmetry": "Bg", "relative_intensity": null, "raman_active": true, "kinetic_energy": "O 48%, As 28%, Co 18%"}, {"frequency_cm-1": 313, "symmetry": "Ag", "relative_intensity": null, "raman_active": true, "kinetic_energy": "O 72%", "motion": "bends As₂O₇ groups"}, {"frequency_cm-1": 316, "symmetry": "Bu (⊥ b)", "relative_intensity": 10, "raman_active": false, "kinetic_energy": "O 69%, As 18%", "motion": "bends As₂O₇ groups"}, {"frequency_cm-1": 321, "symmetry": "Au (∥ b)", "relative_intensity": 3, "raman_active": false, "kinetic_energy": "O 70%, As 16%", "motion": "bends As₂O₇ groups"}, {"frequency_cm-1": 335, "symmetry": "Bu (⊥ b)", "relative_intensity": 15, "raman_active": false, "kinetic_energy": "O 79%, As 20%", "motion": "bends As₂O₇ groups"}, {"frequency_cm-1": 338, "symmetry": "Au (∥ b)", "relative_intensity": 16, "raman_active": false, "kinetic_energy": "O 76%, As 18%", "motion": "bends As₂O₇ groups"}, {"frequency_cm-1": 355, "symmetry": "Bg", "relative_intensity": null, "raman_active": true, "kinetic_energy": "O 87%", "motion": "bends As₂O₇ groups"}, {"frequency_cm-1": 357, "symmetry": "Ag", "relative_intensity": null, "raman_active": true, "kinetic_energy": "O 80%", "motion": "bends As₂O₇ groups"}, {"frequency_cm-1": 358, "symmetry": "Bg", "relative_intensity": null, "raman_active": true, "kinetic_energy": "O 71%, As 20%", "motion": "bends As₂O₇ groups"}, {"frequency_cm-1": 363, "symmetry": "Au (∥ b)", "relative_intensity": 16, "raman_active": false, "kinetic_energy": "O 79%", "motion": "bends As₂O₇ groups"}, {"frequency_cm-1": 366, "symmetry": "Ag", "relative_intensity": null, "raman_active": true, "kinetic_energy": "O 71%, As 20%", "motion": "bends As₂O₇ groups"}, {"frequency_cm-1": 366, "symmetry": "Bu (⊥ b)", "relative_intensity": 17, "raman_active": false, "kinetic_energy": "O 77%", "motion": "bends As₂O₇ groups"}, {"frequency_cm-1": 376, "symmetry": "Bu (⊥ b)", "relative_intensity": 10, "raman_active": false, "kinetic_energy": "O 88%", "motion": "bends As₂O₇ groups"}, {"frequency_cm-1": 379, "symmetry": "Ag", "relative_intensity": null, "raman_active": true, "kinetic_energy": "O 87%", "motion": "bends As₂O₇ groups"}, {"frequency_cm-1": 401, "symmetry": "Au (∥ b)", "relative_intensity": 0, "raman_active": false, "kinetic_energy": "O 86%", "motion": "bends As₂O₇ groups"}, {"frequency_cm-1": 402, "symmetry": "Bu (⊥ b)", "relative_intensity": 29, "raman_active": false, "kinetic_energy": "O 71%, As 25%", "motion": "bends As₂O₇ groups"}, {"frequency_cm-1": 406, "symmetry": "Bg", "relative_intensity": null, "raman_active": true, "kinetic_energy": "O 85%", "motion": "bends As₂O₇ groups"}, {"frequency_cm-1": 410, "symmetry": "Au (∥ b)", "relative_intensity": 0, "raman_active": false, "kinetic_energy": "O 69%, As 24%", "motion": "bends As₂O₇ groups"}, {"frequency_cm-1": 417, "symmetry": "Bg", "relative_intensity": null, "raman_active": true, "kinetic_energy": "O 76%, As 15%", "motion": "bends As₂O₇ groups"}, {"frequency_cm-1": 423, "symmetry": "Ag", "relative_intensity": null, "raman_active": true, "kinetic_energy": "O 73%, As 20%", "motion": "bends As₂O₇ groups"}, {"frequency_cm-1": 431, "symmetry": "Ag", "relative_intensity": null, "raman_active": true, "kinetic_energy": "O 82%, As 15%", "motion": "bends As₂O₇ groups"}, {"frequency_cm-1": 439, "symmetry": "Bg", "relative_intensity": null, "raman_active": true, "kinetic_energy": "O 81%", "motion": "bends As₂O₇ groups"}, {"frequency_cm-1": 443, "symmetry": "Ag", "relative_intensity": null, "raman_active": true, "kinetic_energy": "O 87%", "motion": "bends As₂O₇ groups"}, {"frequency_cm-1": 443, "symmetry": "Au (∥ b)", "relative_intensity": 5, "raman_active": false, "kinetic_energy": "O 78%", "motion": "bends As₂O₇ groups"}, {"frequency_cm-1": 446, "symmetry": "Bu (⊥ b)", "relative_intensity": 7, "raman_active": false, "kinetic_energy": "O 80%", "motion": "bends As₂O₇ groups"}, {"frequency_cm-1": 458, "symmetry": "Bu (⊥ b)", "relative_intensity": 0, "raman_active": false, "kinetic_energy": "O 89%", "motion": "bends As₂O₇ groups"}, {"frequency_cm-1": 458, "symmetry": "Bg", "relative_intensity": null, "raman_active": true, "kinetic_energy": "O 91%", "motion": "bends As₂O₇ groups"}, {"frequency_cm-1": 459, "symmetry": "Au (∥ b)", "relative_intensity": 0, "raman_active": false, "kinetic_energy": "O 88%", "motion": "bends As₂O₇ groups"}, {"frequency_cm-1": 461, "symmetry": "Ag", "relative_intensity": null, "raman_active": true, "kinetic_energy": "O 88%", "motion": "bends As₂O₇ groups"}, {"frequency_cm-1": 474, "symmetry": "Au (∥ b)", "relative_intensity": 12, "raman_active": false, "kinetic_energy": "O 87%", "motion": "bends As₂O₇ groups"}, {"frequency_cm-1": 476, "symmetry": "Bu (⊥ b)", "relative_intensity": 23, "raman_active": false, "kinetic_energy": "O 88%", "motion": "bends As₂O₇ groups"}, {"frequency_cm-1": 489, "symmetry": "Bg", "relative_intensity": null, "raman_active": true, "kinetic_energy": "O 84%", "motion": "bends As₂O₇ groups"}, {"frequency_cm-1": 543, "symmetry": "Au (∥ b)", "relative_intensity": 17, "raman_active": false, "kinetic_energy": "O 75%, As 24%", "motion": "stretches As–O symmetrically"}, {"frequency_cm-1": 550, "symmetry": "Ag", "relative_intensity": null, "raman_active": true, "kinetic_energy": "O 75%, As 24%", "motion": "stretches As–O symmetrically"}, {"frequency_cm-1": 553, "symmetry": "Bu (⊥ b)", "relative_intensity": 10, "raman_active": false, "kinetic_energy": "O 71%, As 27%", "motion": "stretches As–O symmetrically"}, {"frequency_cm-1": 560, "symmetry": "Bg", "relative_intensity": null, "raman_active": true, "kinetic_energy": "O 75%, As 23%", "motion": "stretches As–O symmetrically"}, {"frequency_cm-1": 756, "symmetry": "Bu (⊥ b)", "relative_intensity": 100, "raman_active": false, "kinetic_energy": "O 91%", "motion": "stretches As–O antisymmetrically"}, {"frequency_cm-1": 763, "symmetry": "Bg", "relative_intensity": null, "raman_active": true, "kinetic_energy": "O 90%", "motion": "stretches As–O antisymmetrically"}, {"frequency_cm-1": 767, "symmetry": "Ag", "relative_intensity": null, "raman_active": true, "kinetic_energy": "O 91%", "motion": "stretches As–O antisymmetrically"}, {"frequency_cm-1": 771, "symmetry": "Au (∥ b)", "relative_intensity": 7, "raman_active": false, "kinetic_energy": "O 88%", "motion": "stretches As–O antisymmetrically"}, {"frequency_cm-1": 825, "symmetry": "Ag", "relative_intensity": null, "raman_active": true, "kinetic_energy": "O 83%, As 17%", "motion": "stretches As–O antisymmetrically"}, {"frequency_cm-1": 831, "symmetry": "Au (∥ b)", "relative_intensity": 18, "raman_active": false, "kinetic_energy": "O 83%, As 16%", "motion": "stretches As–O antisymmetrically"}, {"frequency_cm-1": 835, "symmetry": "Bu (⊥ b)", "relative_intensity": 98, "raman_active": false, "kinetic_energy": "O 82%, As 18%", "motion": "stretches As–O antisymmetrically"}, {"frequency_cm-1": 837, "symmetry": "Au (∥ b)", "relative_intensity": 97, "raman_active": false, "kinetic_energy": "O 80%, As 20%", "motion": "stretches As–O antisymmetrically"}, {"frequency_cm-1": 839, "symmetry": "Bg", "relative_intensity": null, "raman_active": true, "kinetic_energy": "O 80%, As 20%", "motion": "stretches As–O antisymmetrically"}, {"frequency_cm-1": 846, "symmetry": "Bu (⊥ b)", "relative_intensity": 0, "raman_active": false, "kinetic_energy": "O 87%", "motion": "stretches As–O"}, {"frequency_cm-1": 852, "symmetry": "Ag", "relative_intensity": null, "raman_active": true, "kinetic_energy": "O 84%, As 16%", "motion": "stretches As–O antisymmetrically"}, {"frequency_cm-1": 853, "symmetry": "Bg", "relative_intensity": null, "raman_active": true, "kinetic_energy": "O 94%", "motion": "stretches As–O"}, {"frequency_cm-1": 855, "symmetry": "Ag", "relative_intensity": null, "raman_active": true, "kinetic_energy": "O 85%, As 15%", "motion": "stretches As–O antisymmetrically"}, {"frequency_cm-1": 857, "symmetry": "Bu (⊥ b)", "relative_intensity": 20, "raman_active": false, "kinetic_energy": "O 84%, As 15%", "motion": "stretches As–O antisymmetrically"}, {"frequency_cm-1": 858, "symmetry": "Au (∥ b)", "relative_intensity": 3, "raman_active": false, "kinetic_energy": "O 79%, As 21%", "motion": "stretches As–O antisymmetrically"}, {"frequency_cm-1": 861, "symmetry": "Au (∥ b)", "relative_intensity": 2, "raman_active": false, "kinetic_energy": "O 96%", "motion": "stretches As–O"}, {"frequency_cm-1": 861, "symmetry": "Ag", "relative_intensity": null, "raman_active": true, "kinetic_energy": "O 85%, As 15%", "motion": "stretches As–O antisymmetrically"}, {"frequency_cm-1": 862, "symmetry": "Bu (⊥ b)", "relative_intensity": 27, "raman_active": false, "kinetic_energy": "O 93%", "motion": "stretches As–O"}, {"frequency_cm-1": 867, "symmetry": "Bg", "relative_intensity": null, "raman_active": true, "kinetic_energy": "O 90%", "motion": "stretches As–O"}, {"frequency_cm-1": 874, "symmetry": "Bg", "relative_intensity": null, "raman_active": true, "kinetic_energy": "O 85%, As 15%", "motion": "stretches As–O"}, {"frequency_cm-1": 881, "symmetry": "Ag", "relative_intensity": null, "raman_active": true, "kinetic_energy": "O 92%", "motion": "stretches As–O"}, {"frequency_cm-1": 882, "symmetry": "Bu (⊥ b)", "relative_intensity": 3, "raman_active": false, "kinetic_energy": "O 88%", "motion": "stretches As–O"}, {"frequency_cm-1": 883, "symmetry": "Au (∥ b)", "relative_intensity": 2, "raman_active": false, "kinetic_energy": "O 94%", "motion": "stretches As–O"}, {"frequency_cm-1": 889, "symmetry": "Ag", "relative_intensity": null, "raman_active": true, "kinetic_energy": "O 88%", "motion": "stretches As–O"}, {"frequency_cm-1": 902, "symmetry": "Bg", "relative_intensity": null, "raman_active": true, "kinetic_energy": "O 85%", "motion": "stretches As–O antisymmetrically"}, {"frequency_cm-1": 919, "symmetry": "Bu (⊥ b)", "relative_intensity": 13, "raman_active": false, "kinetic_energy": "O 82%, As 18%", "motion": "stretches As–O antisymmetrically"}, {"frequency_cm-1": 921, "symmetry": "Au (∥ b)", "relative_intensity": 1, "raman_active": false, "kinetic_energy": "O 82%, As 18%", "motion": "stretches As–O antisymmetrically"}, {"frequency_cm-1": 930, "symmetry": "Bg", "relative_intensity": null, "raman_active": true, "kinetic_energy": "O 79%, As 20%", "motion": "stretches As–O antisymmetrically"}]}, "ground_state": {"method": "r²SCAN+U", "program": "dft", "energy_above_hull_meV_per_atom": 11, "magnetic_order": "antiferromagnetic"}, "notes_on_the_results": {"notes": ["The second strongest line, at 835 cm⁻¹, is 98% as strong as the strongest, so a small error could make them change places.", "The Born charges, as means over directions and each element's atoms, are 2.59 for Ca, 2.38 for Co, 3.61 for As and −1.74 for O. A line's dipole needn't follow from the mean Born charges, since their principal values run from 1.75 to 2.69 for Co and from −3.32 to −0.98 for O."]}, "run_times": {"this_property": ["r²SCAN+U finite-difference Γ-point phonons with their ground state (44 atoms, 20 k-points, spin-polarised): 88 min on 16 vCPUs (Intel Xeon).", "r²SCAN+U single point with Berry-phase polarisation, 67 runs (44 atoms, 3×3×3 k-mesh, spin-polarised): 44 s to 2.9 min each on 16 vCPUs, summing to 1.7 h.", "HSE06 single point (44 atoms, 6 k-points, spin-polarised): 9.5 min on 16 vCPUs (AMD EPYC).", "HSE06 DFPT permittivity and Born charges with their ground state (44 atoms, 6 k-points, further k-points of its own for the field's response, spin-polarised): 22 min on 32 vCPUs (Intel Xeon).", "Together these used 65 vCPU-hours."]}}